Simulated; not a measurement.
{"formula": "ScTaO4", "space_group": "P2/c", "property": "barrier to an ion's migration", "of": {"ion": "O", "charge": -2, "mechanism": "vacancy", "path": "the easiest that leads in all three directions"}, "method": {"name": "r²SCAN in a supercell, on paths from nudged elastic bands in the learned potential PET-MAD", "program": "The DFT code, with UPET 0.3.1 and ASE 3.30 for the paths", "known_error": "For doubly charged ions in crystals without moments we have compared only four barriers with measurements, which plain r²SCAN missed by 0.1 to 0.3 eV, three of them too low."}, "notes": ["The barrier is the least energy, above the lowest form of one isolated vacancy, at which the hops that were found join into one network in three directions. The energy to make the vacancy, its binding to other defects, and zero-point motion are left out.", "The supercell has 48 atoms and repeats every 9.0 Å, with the crystal's lattice held. The vacancy is made by removing O²⁻, against a uniform background charge, so no polaron goes with it.", "The potential's own values come from structures that the learned potential PET-MAD relaxed and DFT didn't. The potential was trained on r²SCAN, and has no notion of charge.", "An element's sites are numbered in the order in which the structure lists them.", "Fixed settings of the search for hops, unless a run says otherwise: BFGS relaxes the defect's forms to 0.015 eV/Å or for 150 steps, whichever comes first. A band starts with 5 to 9 images between its ends, and has springs of 1 eV/Å² and the improved tangent. FIRE moves it to 0.3 eV/Å or for 25 steps, and then, with its top image climbing and looser limits for the others, to 0.04 eV/Å or for 80 steps. A band that passes a resting place is split there. A top image that hasn't settled is then moved on its own, by BFGS. A hop is given up if its ends relax to other places, if over 0.12 eV/Å is left on its top image, or if an atom jumps over 2.2 Å between images. In a larger cell BFGS relaxes each form and saddle to 0.01 eV/Å or for 110 steps, with a saddle kept from moving along its band. Any band still running 120 minutes into the search is stopped, and so is any relaxation at 180 minutes.", "Fixed settings of DFT's correction of a hop: it takes up to 10 quasi-Newton steps, which start from the potential's force constants and move no atom over 0.2 Å. They end once the next is predicted to change the energy by under 0.02 eV, or 0.06 after the last that is allowed, and that change is added. A saddle whose first forces reach 0.15 eV/Å (rms) is also tested by a step off it, if any step is left.", "The values leave out spin–orbit coupling.", "The remaining notes are on the crystal's structure and ground state.", "In a wide-gap oxide of Ti, V, Nb, Ta, Mo or W, the gap in r²SCAN is typically 0 to 15% below the measured edge of absorption, by our tests."], "caution": "Some of these results are doubtful; see the notes after them.", "structure": {"cell": {"a": 4.807, "b": 5.69, "c": 5.11, "beta": 91.42}, "sites": [["Sc", "2e", 0, 0.1771, 0.25], ["Ta", "2f", 0.5, 0.6778, 0.25], ["O", "4g", 0.2358, 0.1159, 0.5944], ["O", "4g", 0.2824, 0.3932, 0.0646]], "relaxed_in": "r²SCAN", "starting_structure": "a calculated one from the Materials Project"}, "values": {"barrier_in_all_three_directions_eV": 1.81, "hops_calculated_in_DFT": [{"between": "O2 and O1", "length_Å": 2.88, "saddle_above_the_lowest_form_eV": 1.1}, {"between": "O1 and O1", "length_Å": 2.88, "direction": "along ⟨012⟩", "saddle_above_the_lowest_form_eV": 1.53}, {"between": "O2 and O1", "length_Å": 2.91, "saddle_above_the_lowest_form_eV": 1.7}, {"between": "O2 and O2", "length_Å": 3.03, "saddle_above_the_lowest_form_eV": 1.81}, {"between": "O1 and O1", "length_Å": 2.8, "direction": "in the ac plane", "saddle_above_the_lowest_form_eV": 1.99}], "energy_above_the_lowest_form_eV": {"O2": 0.0, "O1": 0.22}, "neighbours_of_the_moving_ion": {"at_the_limiting_saddle": "2 Sc at 2.06 Å and 4 Ta at 3.00 to 3.14 Å", "nearest_other_atom_there": "O at 2.67 Å", "nearest_Sc_there_had_they_not_moved": "2.24 Å", "nearest_Sc_when_it_is_on_its_lattice_site": "1 at 2.08 Å"}, "by_the_learned_potential_alone": {"barrier_in_all_three_directions_without_size_correction_eV": null, "energies_along_the_limiting_hop_without_size_correction_eV": [0.0, 0.39, 1.32, 1.89, 1.4, 0.44, 0.01], "limiting_hop_bows_by_Å": 0.2}}, "ground_state": {"method": "r²SCAN", "program": "dft", "energy_above_hull_meV_per_atom": 0, "magnetic_order": "none"}, "notes_on_the_results": {"notes": ["As the potential relaxes it in this supercell, without DFT, the vacancy is lowest at O2. It is 0.31 eV higher at O1.", "The path also needs 1 other kind of hop, with a lower saddle, which this calculation left to the potential.", "The barrier isn't corrected for the strain between the defect and its periodic copies, which is often worth 0.1 eV. The potential's correction, from a cell of 288 atoms (15.3 Å), wasn't applied, since its energies, on structures that it relaxed and DFT didn't, shift there against each other by up to 0.46 eV, which is more than strain would explain, so the cell's size may matter more than usual. By a sum over point charges, the charge's interaction with its copies makes the barrier too high by about 1.0 eV divided by the static permittivity, which wasn't calculated.", "On the potential's vacancy and saddle, r²SCAN found forces of 1.09 eV/Å (rms). Relaxing them in r²SCAN moved atoms by up to 0.32 Å. That took 5 steps for the vacancy and 1 step for the saddle.", "The easiest path, which crosses the crystal along c, takes 1.18 eV, by a calculation that rests partly on structures which only the potential relaxed.", "The potential's own barrier has no value, since the vacancy's forms shift against each other by 0.15 eV between supercells of 48 and 288 atoms. Taken as they stand, its energies give 1.89 eV in this supercell.", "In the supercell the potential has 1.32 eV for the saddle that limits its own easiest path, and on the same structures, with no atom moved, a second potential, PET-OMat, has 1.85 eV.", "The search follows a limited number of forms and hops, and can miss a lower path. Of 18 candidate hops, 11 were followed to a saddle.", "The remaining notes are on the crystal's structure and ground state.", "Learned potentials relaxed some other structures of this formula and put them higher, and DFT didn't calculate them, so one may still be lower."]}, "run_times": {"this_property": ["The learned potential PET-MAD, relaxations and nudged elastic bands for a vacancy's hops (47 atoms, at least 11 paths, minima and saddles relaxed again with 287 atoms): 6.3 min on 16 vCPUs (AMD EPYC).", "The learned potential PET-MAD, finite-difference Hessian to precondition DFT's steps, 7 runs (47 atoms): 27 to 35 s each on 4 vCPUs (Intel Xeon), summing to 3.7 min.", "r²SCAN single point, 25 runs (47 atoms, 1 k-point, charged cell): 10 to 22 s each on 4 vCPUs (AMD EPYC), summing to 6.0 min.", "Together these used 2.3 vCPU-hours."]}}